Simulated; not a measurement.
{"formula": "Ta2FeAl3", "space_group": "P6_3/mmc", "property": "magnetocrystalline anisotropy and orbital moments", "method": {"name": "r²SCAN with spin–orbit coupling, in the projected form, by second variation, summed by tetrahedra", "program": "dft", "known_error": "On 20 ferromagnetic metals in our tests, given their measured structures and orders, it had the measured easy direction for 16 and the anisotropy constant within a factor of two for 10, but another order can reverse its sign. r²SCAN has no unique form for spins that can tilt. On 60 random magnets with small cells, in the DFT code but with smearing, older PAW data and coarser k-meshes, the spin–orbit part in its multicollinear form, which we trust less, differed from the projected form's by a median of 21%, and had the other sign for 6. In the projected form, second variation came within 10% of self-consistent runs for 56 of the 58 of those that had both."}, "notes": ["In the calculated order, spins are opposed in all of the Fe–Fe pairs at 4.02 Å and in none at 5.06 Å. The real crystal's pattern can be another.", "With so heavy an element, second variation can be a third off a self-consistent result.", "The anisotropy is for 0 K, and includes the dipolar energy. We haven't tested the orbital moments against measurements.", "The remaining notes are on the crystal's structure and ground state.", "r²SCAN can give a metal moments that are too large, or that the real one lacks, and can choose the wrong order."], "structure": {"cell": {"a": 5.058, "c": 8.041}, "sites": [["Ta", "4f", "1/3", "2/3", 0.0647], ["Fe", "2a", 0, 0, 0], ["Al", "6h", 0.8325, 0.665, 0.25]], "relaxed_in": "r²SCAN", "starting_structure": "a calculated one from the Open Quantum Materials Database"}, "values": {"anisotropy_constant_MJ_per_m3": -2.14, "anisotropy_energy_meV_per_magnetic_atom": -1.2, "easy_plane_at_right_angles_to": "c", "direction_is_clear_of_the_k_point_error": true, "orbital_moments_μB": {"spins along c": {"Ta": -0.009, "Fe": 0.151}, "spins along a": {"Ta": -0.013, "Fe": 0.125}}}, "ground_state": {"method": "r²SCAN", "program": "dft", "energy_above_hull_meV_per_atom": 0, "magnetic_order": "antiferromagnetic"}, "notes_on_the_results": {"notes": ["Spin–orbit coupling is added to the collinear state by second variation. In r²SCAN the spin moments within atomic spheres are Fe ±2.19 μB.", "The spins lie in the plane at right angles to c. Along c they cost 1.19 meV per magnetic atom more, so K = −2.14 MJ/m³, to within about 0.02 from the k-points and how they are summed.", "In meV per magnetic atom, the energy along a less that along c is made of −1.19 from spin–orbit coupling in second variation with smearing, +0.02 from removing the smearing and −0.02 from the dipolar fields between the atoms (without a sample's shape). Half the change in each element's spin–orbit energy is Ta −0.96, Fe −0.10, Al −0.02. That splits what two elements cause together equally between them, and would add up to the first part if second order were exact.", "Orbital moments are means over a site's atoms, projected on orthogonalised (Löwdin) atomic orbitals, in second variation, and positive where parallel to the atom's spin.", "The dipolar part is summed over the spin density of the run without spin–orbit coupling. It leaves out each atom's field on itself, taking an atom to be all the points that lie nearest to it.", "In its projected form, r²SCAN sees the spin density only along the direction that is being tested, so a tilt of the spins away from that direction has no exchange field.", "The finest k-mesh has 8,640 points. The directions' energies are summed on it by tetrahedra, which have no smearing but converge more slowly with the k-mesh. The density, the spin and orbital moments and the elements' shares have a Gaussian smearing of 0.1 eV. The PAW data and the cutoff, of 561 eV, are the defaults of the DFT code."]}, "run_times": {"this_property": ["r²SCAN single point (12 atoms, 320 k-points, spin-polarised): 54 s on 4 vCPUs (Intel Xeon).", "NumPy and SciPy, dipolar sum over the spin density: 12 s on 4 vCPUs (Intel Xeon).", "r²SCAN single point with force-theorem magnetic anisotropy, continued from the converged state, 2 runs (12 atoms, 320 k-points, spin-polarised): 8.1 min (2,560-point k-mesh for the non-self-consistent bands) and 19 min (8,640-point k-mesh for the non-self-consistent bands) on 4 vCPUs (Intel Xeon).", "Together these used 1.9 vCPU-hours."]}}